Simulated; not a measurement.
{"formula": "NiMnO3", "space_group": "R-3", "property": "refractive index and optical absorption", "method": {"name": "r²SCAN+U by independent particles, moved to HSE06's gap, without excitons, local fields, phonons or spin–orbit coupling", "program": "dft", "known_error": "We have no test on magnets, and in our tests on 54 other crystals with direct gaps over 1.2 eV, it missed the refractive index measured below the gap by 3% on average."}, "notes": ["In a magnet one shift for all transitions is crude, and those within an ion's own shell, which colour many such crystals, are missing.", "The onsets share the error of HSE06's gap. In our tests on 44 magnetic insulators of 3d metals, HSE06 missed the measured gap, mostly an edge of absorption, by 0.7 eV on average, and was usually too wide.", "Coordinates of k are in the reciprocal axes of the conventional cell.", "The remaining notes are on the crystal's structure and ground state.", "In our tests on oxides, the gap in r²SCAN with a U missed measured ones by 0.5 eV on average, and was about as often too wide as too narrow.", "r²SCAN+U can choose the wrong magnetic order, or give one to a crystal that really has none."], "values": {"refractive_index_at_long_wavelengths": 2.51, "electronic_permittivity": 6.32, "refractive_index_at_589_nm": 2.68, "refractive_index_at_589_nm_by_polarisation": {"across c": 2.7, "along c": 2.64}, "birefringence_at_long_wavelengths": 0.052, "birefringence_at_589_nm": 0.063, "abbe_number": 11, "onset_of_direct_absorption_at_1_per_μm_eV": 3.4, "onset_above_band_gap_eV": 0.18, "onset_of_direct_absorption_at_10_per_μm_eV": 3.47, "direct_absorption_at_589_nm_per_μm": 0, "efficiency_of_an_ideal_solar_cell_0.5_μm_thick_by_direct_absorption_percent": 1.6}, "structure": {"cell": {"a": 4.908, "c": 13.619}, "sites": [["Ni", "6c", 0, 0, 0.1441], ["Mn", "6c", 0, 0, 0.3433], ["O", "18f", 0.019, 0.3147, 0.2555]], "relaxed_in": "r²SCAN+U (U = 2.4 eV on Ni and 1.7 eV on Mn)", "starting_structure": "a calculated one from the Materials Project"}, "ground_state": {"method": "r²SCAN+U", "program": "dft", "energy_above_hull_meV_per_atom": 0, "magnetic_order": "ferrimagnetic"}, "notes_on_the_results": {"notes": ["Every transition is moved up by 0.96 eV, which makes the least direct gap 3.40 eV, as in HSE06. The band gap in HSE06 is 3.22 eV, and without phonons nothing is absorbed between the two.", "The transition across r²SCAN+U's least direct gap, at a point near k = (0.38, −0.29, 0.67), is weak: its Kane energy 2|p|²/m is 0.13 eV, as a mean over polarisations (0.19 across c and 0.01 along c). The first transition at that point whose mean Kane energy is 1 eV or more lies 2.35 eV higher. But absorption is strong just above that gap, so the transition across the least direct gap doesn't describe the edge.", "The polarisations' onsets lie close together: their spread, from where one reaches 1 per μm to where all do, is 0.01 eV.", "Up to 10 eV, the mean ε₂, smoothed, has peaks of 8.5 at 4.4 eV, 8.6 at 4.9 eV and 11 at 5.9 eV."]}, "run_times": {"this_property": ["HSE06 single point with band energies (10 atoms, 81 k-points, bands at 6 k-points, spin-polarised): 62 s on 16 vCPUs (Intel Xeon).", "r²SCAN+U single point with independent-particle optics, 2 runs (10 atoms, 432 k-points, spin-polarised): 73 s (1 k-point for the optics, 34 empty bands) and 10 min (45 empty bands) on 4 vCPUs (Intel Xeon).", "Together these used 63 vCPU-minutes."]}}